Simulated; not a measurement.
{"formula": "Ba8Bi5F", "space_group": "I-4", "property": "spin–orbit splittings at the band edges", "method": {"name": "r²SCAN with spin–orbit coupling", "program": "dft", "known_error": "In our tests on 11 semiconductors with no atom heavier than tellurium, r²SCAN's split-off energies were typically 5% under the measured ones (in Carrier and Wei, arXiv:cond-mat/0403409), while its gaps are usually too narrow, and its spin splittings have had only one test against measurement (Sakano et al., arXiv:1205.3005)."}, "notes": ["The bands, and so the gap, were made self-consistent with spin–orbit coupling, with no atom moved.", "The remaining notes are on the crystal's structure and ground state.", "The ground state's two gaps alone don't show whether spin–orbit coupling has inverted the bands.", "Without spin–orbit coupling, the gap in r²SCAN+rVV10 of a compound of Pb, Bi or Po can be far wider than the real one, as it is in PbTe and Bi₂Te₃.", "With spin–orbit coupling a gap in r²SCAN+rVV10 is usually too narrow, unless the bands are inverted, so it needn't be nearer the real one than the gap without."], "caution": "Some of these results are doubtful; see the notes after them.", "structure": {"cell": {"a": 10.367, "c": 10.703}, "sites": [["Ba", "8g", 0.0642, 0.1961, 0.2963], ["Ba", "8g", 0.0779, 0.3161, 0.9276], ["Bi", "2a", 0, 0, 0], ["Bi", "8g", 0.1255, 0.2485, 0.6161], ["F", "2c", 0, 0.5, 0.25]], "relaxed_in": "r²SCAN+rVV10", "starting_structure": "a calculated one from the Alexandria database"}, "values": {"r²SCAN_gap_without_the_coupling_eV": 0.72, "r²SCAN_gap_with_the_coupling_eV": 0.33, "valence_top_at": "Γ", "conduction_bottom_at": "Γ", "valence_spin_splitting_meV": 0, "valence_spin_splitting_coefficient_α_eV_Å": "under 0.05", "conduction_spin_splitting_meV": 0, "conduction_spin_splitting_coefficient_α_eV_Å": 0.05}, "ground_state": {"method": "r²SCAN+rVV10", "program": "dft", "energy_above_hull_meV_per_atom": 99, "magnetic_order": "none"}, "notes_on_the_results": {"notes": ["In so narrow a gap the coupling may have inverted the bands, which this calculation doesn't check.", "Without the coupling, the valence edge at Γ has three levels within 245 meV. With it, the second pair of levels there lies 173 meV lower than the first, and the third 847 meV lower. The closest fit to one threefold level has a split-off energy of 732 meV. That doesn't count as a value, since without the coupling another level lies 638 meV lower, and the coupling here may be strong enough to mingle the two.", "Without the coupling, the conduction edge isn't a threefold level that lies clear of the other bands, so it gets no split-off energy.", "Spins at the valence edge: the band's two branches lie within 1 meV of each other. Near Γ they have no splitting that is linear in k, or one with a coefficient under 0.05 eV Å. The fit gives about 0.017, which is too small to be resolved here.", "Spins at the conduction edge: the band's two branches lie within 1 meV of each other. Near Γ they part by 2αk, with a linear coefficient α of 0.05 eV Å across [0 0 1] and next to nothing along it. The spins turn the opposite way to k as k goes round the point, in Dresselhaus's pattern. Their component along any one axis makes up at most 50% of their squared length, with each direction of k weighted by its splitting squared. Rashba's pattern makes up 0% of the spins' squared length, with the same weights."]}, "run_times": {"this_property": ["r²SCAN single point, 2 runs (14 atoms): 9 s (3×3×3 k-mesh) and 15 s (4×4×4 k-mesh) on 4 vCPUs (AMD EPYC).", "r²SCAN single point with band energies (14 atoms, 45 k-points, bands at 44 k-points): 18 s on 16 vCPUs (AMD EPYC).", "r²SCAN single point with band energies (14 atoms, 45 k-points, bands at 3 k-points): 24 s on 4 vCPUs (AMD EPYC).", "r²SCAN+SOC single point with band energies (14 atoms, 3×3×3 k-mesh, with a search for the band edges over many further k-points): 70 s on 16 vCPUs (AMD EPYC).", "Together these used 27 vCPU-minutes."]}}